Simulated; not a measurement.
{"formula": "Rb3CrF7", "space_group": "P4/mbm", "property": "phonon spectrum", "method": {"name": "harmonic phonons by finite displacements in r²SCAN+U", "program": "Our DFT code for the forces and phonopy 4.13 for the interpolation, with our own scripts for the force constants and sums", "known_error": "In our tests of r²SCAN, 11 of 136 crystals with a measured structure had an imaginary mode, and in 7 crystals whose lowest mode was at 20i to 73i cm⁻¹, VASP's lay within 9 cm⁻¹ of it."}, "notes": ["The force constants are from frozen waves at 6 distinct wavevectors, on a superlattice that is at least 11 Å across.", "The LO–TO splitting is from Born charges and ε∞ found by perturbation theory in our DFT code with PBEsol+U, on the crystal as relaxed in PBEsol+U, with a U of 2.8 eV on Cr, so the longitudinal modes and the highest frequency are less sure than the rest.", "The optical frequencies at Γ are without the shift of the longitudinal modes.", "The zone's boundary is listed only where a wave doubles the cell.", "The dispersion's lines are in the reciprocal axes of the conventional cell, and run from Γ up to the wave that doubles the primitive cell. A point with * is interpolated, which is least sure for the lowest branches, and can make a real mode imaginary. At ζ = 0 the longitudinal modes have their shift for that direction.", "A negative frequency is an imaginary one.", "The remaining notes are on the crystal's structure and ground state.", "In our tests on five chlorides and bromides, the gap in r²SCAN with a U was up to 1.5 eV too narrow. We have tested no fluoride, whose gap may be several eV too narrow.", "r²SCAN+U can choose the wrong magnetic order, or give one to a crystal that really has none."], "caution": "Some of these results are doubtful; see the notes after them.", "values": {"has_imaginary_modes": true, "most_imaginary_frequency_cm-1": -21, "most_imaginary_at": "M", "highest_frequency_cm-1": 688, "optical_frequencies_at_gamma_cm-1": [44, 47, 47, 51, 57, 57, 62, 69, 71, 73, 73, 75, 75, 77, 90, 90, 91, 91, 93, 95, 106, 106, 111, 116, 116, 117, 119, 119, 128, 128, 128, 158, 158, 187, 187, 200, 210, 212, 213, 269, 277, 277, 283, 301, 301, 316, 317, 320, 322, 333, 333, 498, 502, 502, 512, 589, 589, 614, 615, 616, 616, 646, 646], "highest_longitudinal_frequency_at_gamma_cm-1": 680, "frequencies_at_zone_boundary_cm-1": {"M": [-21, -21, 36, 36, 56, 56, 58, 58, 64, 64, 67, 67, 73, 73, 74, 74, 76, 76, 91, 91, 102, 102, 104, 104, 107, 107, 117, 117, 119, 119, 123, 123, 128, 128, 180, 180, 186, 186, 206, 206, 210, 210, 271, 271, 277, 277, 305, 305, 318, 318, 321, 321, 333, 333, 502, 502, 508, 508, 590, 590, 615, 615, 616, 616, 664, 664], "A": [18, 18, 48, 48, 57, 57, 59, 59, 65, 65, 75, 75, 76, 76, 78, 78, 79, 79, 83, 83, 104, 104, 111, 111, 114, 114, 116, 116, 122, 122, 126, 126, 159, 159, 160, 160, 183, 183, 212, 212, 214, 214, 270, 270, 285, 285, 304, 304, 311, 311, 331, 331, 332, 332, 502, 502, 517, 517, 585, 585, 614, 614, 631, 631, 652, 652], "X": [29, 29, 40, 40, 46, 46, 60, 60, 64, 64, 67, 67, 72, 72, 74, 74, 81, 81, 89, 89, 89, 89, 99, 99, 107, 107, 118, 118, 119, 119, 124, 124, 144, 144, 167, 167, 189, 189, 207, 207, 210, 210, 273, 273, 277, 277, 304, 304, 315, 315, 321, 321, 334, 334, 502, 502, 503, 503, 612, 612, 616, 616, 616, 616, 654, 654], "R": [35, 35, 50, 50, 51, 51, 56, 56, 63, 63, 70, 70, 72, 72, 84, 84, 85, 85, 92, 92, 102, 102, 106, 106, 106, 106, 113, 113, 124, 124, 142, 142, 148, 148, 162, 162, 183, 183, 211, 211, 214, 214, 273, 273, 285, 285, 303, 303, 310, 310, 332, 332, 332, 332, 500, 500, 516, 516, 604, 604, 614, 614, 615, 615, 656, 656], "Z": [47, 47, 47, 52, 52, 52, 54, 57, 57, 63, 63, 64, 71, 76, 79, 79, 83, 83, 93, 97, 97, 97, 102, 104, 114, 114, 116, 116, 118, 129, 129, 132, 153, 155, 155, 182, 183, 183, 208, 210, 212, 220, 269, 283, 285, 285, 299, 299, 309, 316, 328, 331, 331, 336, 497, 509, 516, 516, 584, 584, 613, 615, 623, 623, 633, 688]}, "dispersion_cm-1": {"(ζ, 0, 0)": {"ζ = 0": [0, 0, 0, 44, 47, 51, 51, 57, 62, 62, 69, 71, 73, 75, 75, 76, 77, 90, 90, 91, 92, 93, 95, 106, 106, 111, 116, 117, 118, 119, 119, 128, 129, 156, 158, 173, 187, 191, 200, 209, 212, 213, 269, 277, 277, 283, 301, 304, 316, 317, 320, 322, 333, 334, 498, 502, 502, 512, 589, 614, 615, 616, 616, 631, 646, 661], "ζ = 1/4*": [22, 24, 28, 35, 41, 51, 56, 59, 63, 65, 68, 70, 72, 73, 77, 77, 79, 84, 84, 89, 90, 95, 101, 102, 103, 111, 115, 118, 119, 120, 121, 127, 134, 153, 161, 171, 188, 190, 202, 210, 211, 211, 270, 277, 277, 279, 303, 304, 315, 316, 320, 322, 334, 334, 499, 502, 502, 509, 597, 615, 615, 616, 616, 627, 648, 658], "ζ = 1/2": [29, 29, 40, 40, 46, 46, 60, 60, 64, 64, 67, 67, 72, 72, 74, 74, 81, 81, 89, 89, 89, 89, 99, 99, 107, 107, 118, 118, 119, 119, 124, 124, 144, 144, 167, 167, 189, 189, 207, 207, 210, 210, 273, 273, 277, 277, 304, 304, 315, 315, 321, 321, 334, 334, 502, 502, 503, 503, 612, 612, 616, 616, 616, 616, 654, 654]}, "(ζ, ζ, 0)": {"ζ = 0": [0, 0, 0, 44, 47, 51, 51, 57, 62, 62, 69, 71, 73, 75, 75, 76, 77, 90, 90, 91, 92, 93, 95, 106, 106, 111, 116, 117, 118, 119, 119, 128, 129, 156, 158, 173, 187, 191, 200, 209, 212, 213, 269, 277, 277, 283, 301, 304, 316, 317, 320, 322, 333, 334, 498, 502, 502, 512, 589, 614, 615, 616, 616, 631, 646, 661], "ζ = 1/4*": [-2, 22, 33, 34, 46, 55, 59, 59, 64, 66, 67, 68, 69, 72, 74, 74, 82, 85, 86, 89, 91, 99, 99, 101, 105, 113, 116, 117, 118, 121, 122, 126, 129, 146, 168, 175, 186, 190, 203, 210, 210, 211, 270, 276, 277, 277, 304, 304, 315, 317, 320, 322, 334, 334, 501, 502, 502, 511, 590, 614, 615, 616, 616, 618, 655, 662], "ζ = 1/2": [-21, -21, 36, 36, 56, 56, 58, 58, 64, 64, 67, 67, 73, 73, 74, 74, 76, 76, 91, 91, 102, 102, 104, 104, 107, 107, 117, 117, 119, 119, 123, 123, 128, 128, 180, 180, 186, 186, 206, 206, 210, 210, 271, 271, 277, 277, 305, 305, 318, 318, 321, 321, 333, 333, 502, 502, 508, 508, 590, 590, 615, 615, 616, 616, 664, 664]}, "(0, 0, ζ)": {"ζ = 0": [0, 0, 0, 44, 47, 47, 51, 57, 57, 62, 71, 73, 73, 73, 75, 75, 77, 90, 90, 91, 91, 93, 95, 106, 106, 111, 116, 116, 117, 119, 119, 129, 129, 158, 158, 187, 187, 187, 200, 209, 212, 213, 269, 277, 277, 283, 301, 301, 316, 317, 322, 327, 333, 333, 498, 502, 502, 512, 589, 589, 614, 615, 616, 646, 646, 680], "ζ = 1/4*": [32, 32, 48, 48, 50, 50, 53, 54, 54, 59, 68, 69, 69, 78, 78, 80, 81, 81, 81, 94, 99, 99, 100, 101, 111, 111, 113, 113, 123, 126, 129, 129, 138, 156, 156, 184, 185, 185, 204, 210, 212, 217, 269, 281, 281, 283, 300, 300, 311, 316, 327, 330, 332, 332, 497, 508, 508, 511, 587, 587, 614, 615, 625, 635, 635, 684], "ζ = 1/2": [47, 47, 47, 52, 52, 52, 54, 57, 57, 63, 63, 64, 71, 76, 79, 79, 83, 83, 93, 97, 97, 97, 102, 104, 114, 114, 116, 116, 118, 129, 129, 132, 153, 155, 155, 182, 183, 183, 208, 210, 212, 220, 269, 283, 285, 285, 299, 299, 309, 316, 328, 331, 331, 336, 497, 509, 516, 516, 584, 584, 613, 615, 623, 623, 633, 688]}}, "density_of_states": {"bin_width_cm-1": 40, "percent_of_modes": [4, 20, 19, 9, 5, 6, 4, 8, 6, 0, 0, 0, 6, 0, 2, 7, 3, 0], "percent_imaginary": 0.3}, "mean_frequency_cm-1": null, "zero_point_energy_meV_per_atom": null, "vibrational_entropy_J_per_K_mol_atoms": null, "isochoric_heat_capacity_J_per_K_mol_atoms": null}, "structure": {"cell": {"a": 8.054, "c": 5.835}, "sites": [["Rb", "2a", 0, 0, 0], ["Rb", "4h", 0.1909, 0.6909, 0.5], ["Cr", "2d", 0, 0.5, 0], ["F", "2b", 0, 0, 0.5], ["F", "4g", 0.1632, 0.6632, 0], ["F", "8k", 0.3891, 0.8891, 0.2222]], "relaxed_in": "r²SCAN+U (U = 1 eV on Cr)", "starting_structure": "a measured one from the Crystallography Open Database"}, "ground_state": {"method": "r²SCAN+U", "program": "our DFT code", "energy_above_hull_meV_per_atom": 2, "magnetic_order": "antiferromagnetic", "kind_of_order_is_decided_in_this_method": false}, "notes_on_the_results": {"notes": ["There are imaginary modes at 1 of the 6 wavevectors that were calculated. The lowest calculated mode is 21i cm⁻¹ at M. It has 56% of its kinetic energy on Rb and 44% on F, and moves the atoms mostly perpendicular to c. So the crystal would probably distort at 0 K, unless zero-point motion prevents it. Heat can make such a structure stable, which harmonic phonons can't show.", "The sums over the modes don't count as values, since they need every mode to be real. With every imaginary mode, which is 0.3% of all, taken as a real one of the same size, the sums over the zone give a mean frequency of 229 cm⁻¹, a zero-point energy of 42.6 meV per atom, and at 298 K an entropy of 33.2 and a heat capacity of 21.7 J/(K·mol of atoms). The lowest gap in the spectrum runs from 191 to 200 cm⁻¹.", "The forces are those of its calculated antiferromagnetic order at 0 K.", "The remaining notes are on the crystal's structure and ground state.", "The magnetic order is undecided, since the lowest states are too close to rank with confidence."]}, "run_times": {"this_property": ["Our DFT code, r²SCAN+U single point, 53 runs (spin-polarised): from 19 s (22 atoms, 64 k-points) to 2.5 min (44 atoms, 32 k-points) on 16 vCPUs (AMD EPYC), summing to 83 min.", "Our DFT code, PBEsol+U single point, 4 runs (22 atoms, spin-polarised): from 12 s (16 k-points, light settings) to 18 s (24 k-points) on 4 vCPUs (AMD EPYC), summing to 60 s.", "Our DFT code, PBEsol+U single point, 2 runs (22 atoms, spin-polarised): 16 s (128 k-points) and 16 s (175 k-points) on 16 vCPUs (AMD EPYC).", "Our DFT code, PBEsol+U search for the lowest filling of the orbitals, 2 runs (22 atoms, 8 k-points, spin-polarised, light settings): 9 to 89 s each on 4 vCPUs (AMD EPYC).", "Our DFT code, PBEsol+U relaxation (22 atoms, 48 k-points, spin-polarised, 5 steps): 15 s on 16 vCPUs (AMD EPYC).", "Our DFT code, PBEsol+U single point with band energies, 2 runs (22 atoms, 175 k-points, spin-polarised): 20 s (bands at 36 k-points) and 27 s (bands at 85 k-points) on 16 vCPUs (AMD EPYC).", "Our DFT code, PBEsol+U DFPT permittivity and Born charges with their ground state (22 atoms, 72 k-points, further k-points of its own for the field's response, spin-polarised): 3.3 min on 16 vCPUs (AMD EPYC).", "phonopy, phonon spectrum and thermal properties from given force constants (22 atoms): 4 s on 4 vCPUs (AMD EPYC).", "phonopy, phonon density of states from given force constants (22 atoms): 2 s on 4 vCPUs (AMD EPYC).", "phonopy, phonon dispersion from given force constants (22 atoms): 2 s on 4 vCPUs (AMD EPYC).", "Together these used 24 vCPU-hours."]}}